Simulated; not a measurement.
{"formula": "HgIn2Te4", "space_group": "I-42m", "property": "the electronic and static permittivities, Born charges and optical vibrations at Γ", "method": {"name": "the dielectric response, starting from the crystal as relaxed in B3LYP", "program": "our DFT code", "run_in": "B3LYP", "by_quantity": ["birefringence: B3LYP, of the electrons alone, at long wavelengths; in size", "refractive index: B3LYP, of the electrons alone, at long wavelengths"], "in_general": "Perturbation theory gives the electronic permittivity and, except in most magnets, the Born charges. Where it can't take the ground state's functional, another stands in. Harmonic vibrations give the ions' part. Against measurements, r²SCAN's electronic permittivity was typically 5% off (HSE06's 2%), at worst 31% high or 66% low, and the top frequency 3%. Across 120 crystals, r²SCAN's static permittivity was typically 4% off below 20, and 21% above. Our DFT code gives the electrons' response and force constants. A repeat uses VASP. Our own scripts take slopes where runs give only forces or Berry phases, impose symmetry and sum rules, find the modes, and apply Gonze and Lee's formulas.", "caveats": ["Our DFT code calculated the response to a field and the vibrations at Γ by perturbation theory in B3LYP, for the relaxed crystal. The force constants come from a coarser k-mesh than usual, and are corrected by the change that r²SCAN shows between the two. The field's k-mesh was a little too coarse. So the response is corrected by two thirds of the change that r²SCAN shows from that mesh to a converged one, since HSE06's electronic permittivity changed by about that share in our tests.", "Two orderings of Hg and In have been reported. This is the one in I-42m, and the one in I-4 is calculated apart."]}, "values": {"electronic_permittivity": 8.81, "static_permittivity": 14.5, "refractive_index": 2.968, "birefringence": 0.006, "lowest_optical_vibration_at_Γ_in_cm⁻¹": 40, "highest_vibration_at_Γ_without_the_longitudinal_shift_in_cm⁻¹": 168, "highest_vibration_at_Γ_with_the_longitudinal_shift_in_cm⁻¹": 182}, "structure": {"cell": {"a": 6.407, "c": 13.224}, "sites": [["Hg", "2a", 0, 0, 0], ["In", "4d", 0, 0.5, 0.25], ["Te", "8i", 0.2707, 0.2707, 0.1187]], "relaxed_in": "B3LYP", "starting_structure": "a guess, made by ordering Hg and In as in a defect stannite, in the cell of an entry of the Crystallography Open Database"}, "notes_on_the_results": {"notes": ["Our DFT code calculated the response to a field and the vibrations at Γ by perturbation theory in B3LYP, for the relaxed crystal. The force constants come from a coarser k-mesh than usual, and are corrected by the change that r²SCAN shows between the two. The field's k-mesh was a little too coarse. So the response is corrected by two thirds of the change that r²SCAN shows from that mesh to a converged one, since HSE06's electronic permittivity changed by about that share in our tests. Uncorrected, its mean is 8.64.", "Electronic permittivity ε∞, with the ions held: 8.82 in the plane of a and b and 8.78 along c, with a mean of 8.81. Well below the gap and above the vibrations, the mean gives a refractive index of 2.968, and the birefringence is 0.006, with the lower index for a field along c.", "Born charges in e, as means over directions: Hg +2.92 (principal values +2.66, +2.66 and +3.45), In +2.92, Te −2.19 (principal values −2.82, −2.52 and −1.22).", "Static permittivity, with the ions free and the cell held: 13.3 in the plane of a and b and 17.0 along c, with a mean of 14.5. Of the 5.71 that the ions add to the mean, 2.04 comes from the vibration at 46 cm⁻¹ (kinetic energy 65% Hg and 32% Te), 1.53 from that at 144 cm⁻¹ (51% Te and 49% In) and 1.19 from that at 107 cm⁻¹ (65% Te and 28% Hg). The polar vibrations' mean frequency, weighted by what each adds and taken over inverse squares, is 68 cm⁻¹.", "Optical vibrations at Γ, without the longitudinal shift, in cm⁻¹: 40* (×2), 46*, 55, 63* (×2), 86, 107* (×2), 111*, 121, 121, 144* (×2), 145* (×2), 156, 168*. Those marked * are infrared-active. The lowest one's kinetic energy is 47% Hg, 29% Te and 24% In, and the highest one's 73% In and 26% Te. With the field that a long polar wave brings, the highest frequency in any direction is 182 cm⁻¹, and that vibration's kinetic energy is 68% In and 32% Te."]}, "run_times": {"this_calculation": ["Our DFT code, B3LYP DFPT Γ-point phonons with their ground state (7 atoms, 32 k-points): 5.7 min on 32 vCPUs (AMD EPYC).", "Our DFT code, r²SCAN DFPT Γ-point phonons with their ground state (7 atoms, 32 k-points): 5.0 min on 4 vCPUs (Intel Xeon).", "Our DFT code, r²SCAN DFPT Γ-point phonons with their ground state (7 atoms, 147 k-points): 4.3 min on 16 vCPUs (Intel Xeon).", "Our DFT code, B3LYP single point (7 atoms, 32 k-points): 35 s on 16 vCPUs (Intel Xeon).", "Our DFT code, B3LYP DFPT permittivity and Born charges with their ground state, 2 runs (7 atoms): 7.3 min (32 k-points) and 5.6 h (147 k-points) on 32 vCPUs (AMD EPYC).", "Our DFT code, r²SCAN DFPT permittivity and Born charges with their ground state (7 atoms, 32 k-points): 76 s on 4 vCPUs (AMD EPYC).", "Our DFT code, r²SCAN DFPT permittivity and Born charges with their ground state, 2 runs (7 atoms, 147 k-points): 1.9 min and 13 min (960-point non-uniform k-mesh for the field's response in a reduced basis) on 16 vCPUs.", "Together these used 190 vCPU-hours."]}}